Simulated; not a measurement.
{"formula": "YNb2O6", "space_group": "C2/m", "property": "band gap", "method": {"name": "HSE06, without phonons or spin–orbit coupling", "program": "dft", "known_error": "In our tests HSE06 left no gap in two magnets that are measured to have one of about 1 eV or more."}, "notes": ["The calculation keeps the crystal's symmetry, so it could miss a gap that needs orbitals or charges to order, or atoms to pair.", "Spin–orbit coupling, which is left out, can open a gap in a partly filled 4d or 5d shell.", "An atomic sphere holds only a third to three quarters of a 4d or 5d ion's spin.", "The remaining notes are on the crystal's structure and ground state.", "Without a U, r²SCAN can turn an insulating oxide or halide with moments into a metal.", "r²SCAN can give a metal moments that are too large, or that the real one lacks, and can choose the wrong order."], "structure": {"cell": {"a": 10.153, "b": 3.832, "c": 7.079, "beta": 117.36}, "sites": [["Y", "2a", 0, 0, 0], ["Nb", "4i", 0.1795, 0, 0.6255], ["O", "4i", 0.022, 0, 0.6945], ["O", "4i", 0.2826, 0, 0.4106], ["O", "4i", 0.3519, 0, 0.8945]], "relaxed_in": "r²SCAN", "starting_structure": "a calculated one from the Alexandria database"}, "values": {"band_gap_eV": 0.0, "sizes_of_the_largest_moments_within_atomic_spheres_μB": {"Nb": 0.22}}, "ground_state": {"method": "r²SCAN", "program": "dft", "energy_above_hull_meV_per_atom": 98, "band_gap_eV": 0.0, "magnetic_order": "antiferromagnetic"}, "run_times": {"this_property": ["HSE06 single point with band energies, 2 runs (18 atoms, 81 k-points, bands at 8 k-points, spin-polarised): 9.5 to 13 min each on 16 vCPUs (AMD EPYC).", "PBEsol+U single point, 2 runs (18 atoms, 15 k-points, spin-polarised): 8 to 10 s each on 4 vCPUs (AMD EPYC).", "PBEsol+U search for the lowest filling of the orbitals (18 atoms, 15 k-points, spin-polarised, light settings): 87 s on 4 vCPUs (AMD EPYC).", "Together these used 6.0 vCPU-hours."]}}